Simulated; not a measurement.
{"formula": "Cu2ScAlO4", "space_group": "P-3m1", "property": "effective masses", "method": {"name": "r²SCAN without spin–orbit coupling or phonons, as the bare bands' conductivity masses, averaged over each edge's carriers at 300 K", "program": "The DFT code and BoltzTraP2 26.3.1", "known_error": "In our tests against HSE06 with spin–orbit coupling, r²SCAN's mean masses were 8% off for the electrons of 12 semiconductors and 13% off for the holes of nine, which were mostly too light."}, "notes": ["A carrier's mass is the harmonic mean over directions.", "The distance to the next band is the least at one k-point, among the states within 0.1 eV of the edge.", "Coordinates of k are in the reciprocal axes of the conventional cell.", "The remaining notes are on the crystal's structure and ground state.", "r²SCAN binds monovalent Cu in oxides too weakly against divalent Cu and the metal, by about 0.1 eV for each Cu atom in our test against measurement. So it makes Cu₂O unstable against CuO and Cu, though the real one is stable.", "r²SCAN puts Cu's and Ag's filled d levels too high, so such a compound's gap is typically 0.8 to 1.5 eV too narrow, and can close."], "caution": "Some of these results are doubtful; see the notes after them.", "structure": {"cell": {"a": 3.029, "c": 11.388}, "sites": [["Cu", "2d", "1/3", "2/3", 0.257], ["Sc", "1a", 0, 0, 0], ["Al", "1b", 0, 0, 0.5], ["O", "2d", "1/3", "2/3", 0.0964], ["O", "2d", "1/3", "2/3", 0.4197]], "relaxed_in": "r²SCAN", "starting_structure": "a calculated one from the Open Quantum Materials Database"}, "values": {"electron_mass_mₑ": 0.66, "electron_masses_by_direction_mₑ": {"in the ab plane": 1.0, "along c": 0.38}, "electron_density_of_states_mass_mₑ": 0.73, "effective_density_of_conduction_states_at_300_K_per_cm3": 1.5e+19, "conduction_bottom_at": "Γ", "distance_to_the_next_conduction_band_eV": 1.41, "hole_mass_mₑ": 2.7, "hole_masses_by_direction_mₑ": {"in the ab plane": 1.9, "along c": 10}, "hole_density_of_states_mass_mₑ": 17, "effective_density_of_valence_states_at_300_K_per_cm3": 1.7e+21, "valence_top_at": "near k = (0.41, 0.19, 0.5)", "distance_to_the_next_valence_band_eV": 0.0}, "ground_state": {"method": "r²SCAN", "program": "dft", "energy_above_hull_meV_per_atom": 83, "magnetic_order": "none"}, "notes_on_the_results": {"notes": ["HSE06 puts the valence top at H, so the holes' masses may differ from these."]}, "run_times": {"this_property": ["r²SCAN single point with band energies, 6 runs (8 atoms, 128 k-points): from 5 s (bands at 1 k-point) to 14 s (bands at 320 k-points) on 4 vCPUs (AMD EPYC), summing to 60 s.", "BoltzTraP2, band interpolation and Boltzmann transport (8 atoms, 3 bands, 603 irreducible k-points): 12 s on 4 vCPUs (AMD EPYC).", "Together these used 4.8 vCPU-minutes."]}}